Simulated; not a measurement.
{"formula": "Ni2RhIr", "space_group": "I-4m2", "property": "plasma frequency and Fermi velocity", "method": {"name": "r²SCAN", "program": "The DFT code and BoltzTraP2 26.3.1", "known_error": "In our tests on 28 metals, its plasma frequencies missed the measured ones by 13% in the median and were mostly too high, most of all in the magnets Fe and FeSn, at 1.7 and 2.6 times the measured."}, "notes": ["BoltzTraP2 interpolated the bands from 4730 irreducible k-points. The sums over the Fermi surface are at 300 K, without spin–orbit coupling, averaged over magnetic domains. The plasma frequency is Drude's, unscreened. All electrons are taken to have one mean free path λ, which isn't calculated. Correlations that make electrons heavier are left out.", "These are the figures of the magnetic order that is given, and can change much with that order."], "caution": "The crystal's structure or ground state is in some doubt; see the notes after the results.", "values": {"plasma_frequency_eV": 3.92, "rms_fermi_velocity_1e5_m_per_s": 2.52, "resistivity_times_mean_free_path_1e-16_ohm_m2": 9.07, "lowest_plasma_frequency_eV": 3.14, "highest_plasma_frequency_eV": 4.25, "resistivity_times_mean_free_path_along_best_axis_1e-16_ohm_m2": 7.97, "resistivity_times_mean_free_path_along_worst_axis_1e-16_ohm_m2": 12.5}, "structure": {"cell": {"a": 3.627, "c": 7.465}, "sites": [["Ni", "2a", 0, 0, 0], ["Ni", "2c", 0, 0.5, 0.25], ["Rh", "2b", 0, 0, 0.5], ["Ir", "2d", 0, 0.5, 0.75]], "relaxed_in": "r²SCAN", "starting_structure": "a calculated one from the Alexandria database"}, "ground_state": {"method": "r²SCAN", "program": "dft", "energy_above_hull_meV_per_atom": 24, "magnetic_order": "antiferromagnetic", "kind_of_order_is_decided_in_this_method": false}, "notes_on_the_results": {"notes": ["The plasma frequency is 4.25 eV in the ab plane and 3.14 along c, with a root mean square of 3.92. On their own k-mesh, these sums have 1.13 states per eV and atom at the Fermi level.", "The resistivity times λ is 7.97 × 10⁻¹⁶ Ω m² in the ab plane and 12.5 along c, with a harmonic mean of 9.07.", "The remaining notes are on the crystal's structure and ground state.", "The magnetic order is undecided, since the lowest states are too close to rank with confidence. DFT often gives a metal weak moments that the real one lacks, so this one's may not be real."]}, "run_times": {"this_property": ["r²SCAN single point with band energies, 18 runs (8 atoms, 2,400 k-points, spin-polarised): from 58 s (bands at 307 k-points) to 84 s (bands at 525 k-points) on 16 vCPUs (AMD EPYC), summing to 21 min.", "BoltzTraP2, band interpolation and Boltzmann transport, 3 runs (8 atoms): from 8 s (18 bands, 224 irreducible k-points) to 20 s (18 bands, 1,667 irreducible k-points) on 4 vCPUs (AMD EPYC), summing to 37 s.", "BoltzTraP2, band interpolation and Boltzmann transport (8 atoms, 20 bands, 4,730 irreducible k-points): 2.0 min on 32 vCPUs (AMD EPYC).", "Together these used 6.8 vCPU-hours."]}}